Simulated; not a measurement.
{"formula": "Ca8AsP3I4", "space_group": "R-3m", "property": "Bader charges", "method": {"name": "r²SCAN+rVV10, with Bader's analysis of the density", "program": "our DFT code", "known_error": "In our tests on over 100 crystals, our DFT code's and VASP's mean charges of an element differed by 0.01 e in the median, and by about 0.3 e at most, in perchlorates, where our DFT code's match a calculation with all the electrons."}, "notes": ["A Bader charge is not an oxidation state: in a salt it's usually smaller, and in an alloy it also counts how the atoms share the space.", "Our own script averages the atoms' charges, and gives any maximum of the density on a bond between two like atoms of a non-metal or metalloid to those atoms.", "The values leave out spin–orbit coupling.", "The remaining notes are on the crystal's structure and ground state.", "The gap in r²SCAN+rVV10 is typically 20 to 30% too narrow, by our tests."], "values": {"mean_charges_e": {"Ca": 1.45, "As": -2.02, "P": -2.06, "I": -0.86}, "mean_basin_volumes_Å3": {"Ca": 14.7, "As": 42.1, "P": 40.2, "I": 47.9}}, "structure": {"cell": {"a": 8.6, "c": 22.118}, "sites": [["Ca", "6c", 0, 0, 0.2697], ["Ca", "18h", 0.1648, 0.8352, 0.6026], ["As", "3a", 0, 0, 0], ["P", "9e", 0.5, 0, 0], ["I", "3b", 0, 0, 0.5], ["I", "9d", 0.5, 0, 0.5]], "relaxed_in": "r²SCAN+rVV10", "starting_structure": "a calculated one from the Alexandria database"}, "ground_state": {"method": "r²SCAN+rVV10", "program": "our DFT code", "energy_above_hull_meV_per_atom": 1, "magnetic_order": "none"}, "run_times": {"this_property": ["Our DFT code, r²SCAN+rVV10 single point with Bader charges (16 atoms, 108 k-points): 18 s on 16 vCPUs (Intel Xeon)."]}}